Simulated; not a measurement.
{"formula": "ScH3", "space_group": "Fm-3m", "property": "plasma frequency and Fermi velocity", "method": {"name": "r²SCAN", "program": "The DFT code and BoltzTraP2 26.3.1", "known_error": "In our tests on 28 metals, its plasma frequencies missed the measured ones by 13% in the median and were mostly too high, most of all in the magnets Fe and FeSn, at 1.7 and 2.6 times the measured."}, "notes": ["BoltzTraP2 interpolated the bands from 560 irreducible k-points. The sums over the Fermi surface are at 300 K, without spin–orbit coupling. The plasma frequency is Drude's, unscreened. All electrons are taken to have one mean free path λ, which isn't calculated. Correlations that make electrons heavier are left out."], "caution": "The crystal's structure or ground state is in some doubt; see the notes after the results.", "values": {"plasma_frequency_eV": 2.65, "rms_fermi_velocity_1e5_m_per_s": 2.93, "resistivity_times_mean_free_path_1e-16_ohm_m2": 27.1}, "structure": {"cell": {"a": 4.747}, "sites": [["Sc", "4a", 0, 0, 0], ["H", "4b", 0.5, 0.5, 0.5], ["H", "8c", 0.25, 0.25, 0.25]], "relaxed_in": "r²SCAN", "starting_structure": "a calculated one from the Materials Cloud three-dimensional crystals database, as copied in the data set Massive Atomic Diversity"}, "ground_state": {"method": "r²SCAN", "program": "dft", "energy_above_hull_meV_per_atom": 114, "magnetic_order": "none"}, "notes_on_the_results": {"notes": ["On their own k-mesh, these sums have 0.21 states per eV and atom at the Fermi level.", "The remaining notes are on the crystal's structure and ground state.", "The crystal lies 114 meV per atom above another structure of this formula, one built by analogy with a form of YH₃, in space group P6_3cm."]}, "run_times": {"this_property": ["r²SCAN single point with band energies, 5 runs (4 atoms, 12×12×12 k-mesh): from 5 s (bands at 560 k-points) to 7 s (bands at 320 k-points) on 4 vCPUs (AMD EPYC), summing to 32 s.", "BoltzTraP2, band interpolation and Boltzmann transport, 3 runs (4 atoms, 3 bands): from 7 s (256 irreducible k-points) to 12 s (560 irreducible k-points) on 4 vCPUs (AMD EPYC), summing to 27 s.", "Together these used 3.9 vCPU-minutes."]}}